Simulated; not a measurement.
{"formula": "Zr2CS", "space_group": "P6_3/mmc", "property": "electric field gradients and quadrupole couplings", "method": {"name": "r²SCAN", "program": "dft", "known_error": "In our tests on 74 crystals, 83 quadrupole couplings of various elements lay typically 10% from the measured ones, and within 25% four times in five, though small ones can be far off."}, "notes": ["The gradients are for atoms at rest. Vzz is the tensor's principal value of largest size. A coupling is the size of eQVzz/h, for the isotope's tabulated quadrupole moment Q (Stone, IAEA, INDC(NDS)-0833, 2021)."], "caution": "Some of these results are doubtful; see the notes after them.", "structure": {"cell": {"a": 3.429, "c": 12.187}, "sites": [["Zr", "4f", "1/3", "2/3", 0.6003], ["C", "2a", 0, 0, 0], ["S", "2c", "1/3", "2/3", 0.25]], "relaxed_in": "r²SCAN", "starting_structure": "a measured one from the Crystallography Open Database"}, "values": {"sites": {"Zr": {"Vzz_1e21_V_per_m2": 0.79, "asymmetry": 0.0, "isotope": "91Zr", "quadrupole_coupling_size_MHz": 3.38, "highest_NQR_line_MHz": 1.01}, "C": {"Vzz_1e21_V_per_m2": 0.42, "asymmetry": 0.0}, "S": {"Vzz_1e21_V_per_m2": 2.54, "asymmetry": 0.0, "Vzz_axis": "along c", "isotope": "33S", "quadrupole_coupling_size_MHz": 4.26, "highest_NQR_line_MHz": 2.13}}}, "ground_state": {"method": "r²SCAN", "program": "dft", "energy_above_hull_meV_per_atom": 0, "magnetic_order": "none"}, "notes_on_the_results": {"notes": ["By Löwdin's projections, S's p orbital along the axis of Vzz holds 1.54 electrons, and the two across it 1.59 each on average. These counts move charge from anions to cations, so they compare only between sites with like neighbours, and to about 0.03 electron. So small an imbalance says little about the gradient.", "At Zr and C, a coarser mesh of k-points may change the gradient by up to a quarter, or by 0.04 × 10²¹ V/m² where it is small."]}, "run_times": {"this_property": ["r²SCAN single point with electric field gradients (8 atoms, 4,032 k-points): 5 s on 16 vCPUs (AMD EPYC).", "r²SCAN single point with electric field gradients (8 atoms, 2,166 k-points): 9 s on 4 vCPUs (AMD EPYC).", "r²SCAN single point (8 atoms, 784 k-points): 10 s on 4 vCPUs (Intel Xeon).", "Together these used 2.6 vCPU-minutes."]}}